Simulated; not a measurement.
{"formula": "Ag3In2(PO4)3", "space_group": "C2/c", "property": "vacancy", "of": {"defect": "In vacancy", "ends_as": "Ag on In's site beside a vacancy of Ag", "charge": 0}, "method": {"name": "r²SCAN supercell, relaxed in a fixed cell", "program": "dft", "known_error": "In 25 pure metals the vacancy's energy was 0.3 eV from the measured one on average and up to 1.1 eV off, and five vacancies other than O's in compounds with a gap were 0.2 to 1.1 eV too low; no alloy or metallic compound was checked, and of magnetic compounds only two oxides, whose O vacancies were 0.3 and 0.9 eV too high."}, "notes": ["It is in a supercell of 120 atoms that repeats every 11.7 Å.", "In the compound the chemical potential of In is at most its element's, and wherever it is lower, the vacancy costs less by as much.", "Only the neutral defect was calculated, though in a crystal with a gap a charged one may cost less.", "The remaining notes are on the crystal's structure and ground state.", "r²SCAN puts Cu's and Ag's filled d levels too high, so such a compound's gap is typically 0.8 to 1.5 eV too narrow, and can close."], "caution": "Some of these results are doubtful; see the notes after them.", "values": {"formation_energy_with_its_atom_put_in_its_element_eV": 5.15, "the_same_with_no_atom_moved_eV": 8.49, "element_as": "tetragonal In (space group I4/mmm)", "change_of_net_moment_muB": null}, "structure": {"cell": {"a": 12.635, "b": 12.875, "c": 6.621, "beta": 113.61}, "sites": [["Ag", "4a", 0, 0, 0], ["Ag", "4e", 0, 0.2188, 0.25], ["Ag", "4e", 0, 0.4976, 0.25], ["In", "8f", 0.2276, 0.3439, 0.1533], ["P", "4e", 0, 0.7695, 0.25], ["P", "8f", 0.2401, 0.3986, 0.6371], ["O", "8f", 0.0522, 0.3009, 0.9555], ["O", "8f", 0.0904, 0.1583, 0.7203], ["O", "8f", 0.1386, 0.0727, 0.3344], ["O", "8f", 0.1684, 0.4984, 0.6298], ["O", "8f", 0.1758, 0.3383, 0.4205], ["O", "8f", 0.241, 0.329, 0.8307]], "relaxed_in": "r²SCAN", "starting_structure": "a calculated one from the Materials Project"}, "ground_state": {"method": "r²SCAN", "program": "dft", "energy_above_hull_meV_per_atom": 0, "magnetic_order": "none"}, "notes_on_the_results": {"notes": ["Relaxing moves the nearest atoms: 6 O by between 0.03 Å inwards and 0.28 Å outwards. One Ag atom moves into the empty site and leaves its own, so the defect is an antisite beside a vacancy of Ag. The distances that shorten by 0.4 Å or more, to under 3.6 Å, are 1 Ag–O from 2.90 to 2.16 Å, 1 Ag–O from 5.33 to 2.21 Å, 1 Ag–O from 5.48 to 2.22 Å, 1 Ag–O from 3.42 to 2.33 Å, 1 Ag–In from 6.76 to 3.32 Å, 1 Ag–O from 5.48 to 2.61 Å and 8 more, which may include new bonds.", "It has no moment in this cell, where both spins share an odd number of electrons equally, though a lone vacancy would have at least one unpaired. A state with 3.0 μB lies 0.17 eV lower in this cell. It was set aside, since it lies higher once each has its estimated correction for band filling. That estimate is rough for such a vacancy, so its moment is unsure. The crystal's gap in r²SCAN is 1.67 eV, and the vacancy leaves 3.0 holes in the valence band or near it. Electrons or holes crowd the band of so small a cell, and an estimate of that, 0.70 eV, has been taken off the energy. Even so, the vacancy's energy can lie 0.5 eV from a lone one's.", "Many real oxides, nitrides and halides trap a hole on one or two anions beside a cation's vacancy, and a functional without exact exchange tends to spread it. So such a vacancy's empty levels may lie much deeper in the gap, and nothing here shows that it is a shallow acceptor.", "A learned potential (PET-OMat) gave DFT its first guess, and found no other low minimum by pushing the atoms around this vacancy. Eight further starting structures for DFT had a new bond between two of the vacancy's anions, or one anion moved into the empty site. Those gave no clearly lower form. The potential also relaxed nearby atoms of other elements into the empty site. Only its lowest result was a further starting structure for DFT, with one Ag moved in from 3.8 Å away. That led to the lowest form. No run began with a new bond between the anions around the site that the Ag left, which might lower the form with the moved Ag. A form with the site still empty could persist behind a barrier, which wasn't calculated. Such a search can miss a still lower form. Also relaxed: the same site from its first guess, 0.77 eV higher (its largest move is Ag's 1.02 Å and its shortest new contact is Ag–O at 2.32 Å); the same site from a starting structure with an anion in the empty site, 3.25 eV higher (its largest move is O's 0.93 Å and its shortest new contact is O–O at 1.49 Å); the same site from a starting structure with an anion in the empty site, 3.87 eV higher (its largest move is O's 1.09 Å and its shortest new contact is O–O at 1.50 Å); the same site from a starting structure with an anion in the empty site, 4.13 eV higher; the same site from a starting structure with bonded anions, 5.18 eV higher. Part of that comparison is only on the relaxation's coarser k-points."]}, "run_times": {"this_property": ["The learned potential PET-OMat, relaxations of a supercell with a vacancy (119 atoms, 1 defect position): 4.3 min on 16 vCPUs (Intel Xeon).", "r²SCAN relaxation in a fixed cell, 20 runs (119 atoms, 6 k-points): from 1.7 min (spin-polarised, 6 steps) to 6.6 min (12 steps) on 16 vCPUs, summing to 73 min.", "r²SCAN single point, 23 runs: from 19 s (40 atoms, 48 k-points) to 8.3 min (119 atoms, 6 k-points, spin-polarised) on 16 vCPUs, summing to 55 min.", "r²SCAN single point (40 atoms, 18 k-points): 24 s on 4 vCPUs (Intel Xeon).", "r²SCAN relaxation in a fixed cell, 3 runs (6 k-points): from 99 s (119 atoms, 7 steps) to 7.3 min (119 atoms, spin-polarised, 7 steps) on 16 vCPUs (Intel Xeon), summing to 11 min.", "r²SCAN single point, 5 runs (119 atoms): from 4.1 min to 22 min (both of those: 6 k-points, spin-polarised) on 4 vCPUs (Intel Xeon), summing to 51 min.", "Together these used 42 vCPU-hours.", "Its runs, timed or not, include those on the perfect crystal, but not any shared ones behind its element's energy.", "Besides those, the learned potential PET-OMat, relaxations with an atom of another element moved into the empty site: 32 min on 16 vCPUs (AMD EPYC), for 64 vacancies at once."]}}